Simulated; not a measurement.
{"material": "amorphous Hf₅₁Si₂₇Nb₂₂ oxide", "family": "amorphous high-κ oxides", "design": {"base": "Hf", "second": "Nb", "second_percent": 22, "third": "Si", "third_percent": 27, "fourth": null, "fourth_percent": 0, "nitrogen": 0}, "nominal_atomic_percent": {"Hf": 16.4, "Nb": 7.07, "O": 67.85, "Si": 8.68}, "method": "The learned potential PET-MAD-S 1.6 cooled 6 melts of about 100 atoms (starting temperature 3900 to 4500 K) at 87 to 99 K/ps, with its pressure corrected to DFT's, to 45% of their starting temperature, and then to 300 K in a few ps. r²SCAN+rVV10 then relaxed each glass's atoms and volume at 0 K. Springs kept the hot anions from pairing. So fast a quench leaves more disorder than a real glass has, and the composition may really crystallise or unmix. VASP then calculated the cells in r²SCAN+rVV10 at one k-point, without spin. A cell counts as relaxed if no force is over 0.15 eV/Å. A learned potential proposes how the ions follow a strain or a field, and directions in which it slides are pinned. That can leave one cell's modulus a fifth too high. The moduli are Voigt's averages, an upper bound. Neighbours are counted within 1.32 times the cation's usual distance to its three nearest anions, and their means are over the cations. The mean bond length averages each kind of bond's median. The formation energy is from the elements' crystals and molecules, whose runs had their own cutoff and k-meshes, with no correction. The electrons' responses are plain r²SCAN's. The spectrum is of independent electrons on a finer mesh, with the empty bands raised by HSE06's shift. Tauc's line is fitted where α is 30,000 to 200,000 per cm, and no gap is given where it ends well below the cells' lowest transitions. The index is at 633 nm, from ε∞ in a finite field, with that spectrum's dispersion.", "check_against_measurements": {"summary": "Against measurements on dense films and bulk glasses of oxides and oxynitrides, this method's mean error, and its root-mean-square error in a change, were: density 1% low and 5% (45 cases); Young's modulus 18% low and 21% (29 cases); index 1% high and 3% (34 cases); dielectric constant κ 3% low and 37% (76 cases); Tauc gap 13% low and 23% (31 cases, and 1 with no value). Over amorphous materials of all sorts, they were 1% high and 2% for 50 bond lengths, and 1% high and 13% for 53 coordination numbers. No formation energy or thermal conductivity was compared.", "properties": {"density": {"bar": "met", "least_change_taken_as_resolved": "12%"}, "Young's modulus": {"bar": "missed, with an error in a change of 21% (23% among films), against a bar of 11% and 64% for predicting no change", "least_change_taken_as_resolved": "26%"}, "refractive index": {"bar": "missed, with an error in a change of 4.1% among films, against a bar of 3.5% and 19% for predicting no change", "least_change_taken_as_resolved": "7%"}, "dielectric constant κ": {"bar": "missed, with an error in a change of 37% (45% among films), against a bar of 15% and 90% for predicting no change", "least_change_taken_as_resolved": "57%"}, "Tauc gap": {"bar": "missed, with an error in a change of 23%, against a bar of 9% and 39% for predicting no change", "least_change_taken_as_resolved": "26%"}, "mean bond length": {"bar": "missed, with an error in a change of 2.7% among films, against a bar of 2% and 22% for predicting no change", "least_change_taken_as_resolved": "4%"}, "mean coordination number": {"bar": "missed, with an error in a change of 13% (15% among films), against a bar of 10% and 69% for predicting no change", "least_change_taken_as_resolved": "17%"}}}, "density_g_per_cm3": {"mean": 6.242, "standard_error": 0.091, "cells": 6}, "youngs_modulus_gpa": {"mean": 109.532, "standard_error": 6.267, "cells": 6}, "refractive_index": {"mean": 1.954, "standard_error": 0.014, "cells": 4}, "static_dielectric_constant": {"mean": 14.179, "standard_error": 0.714, "cells": 4}, "tauc_gap_ev": {"mean": 4.451, "standard_error": 0.054, "cells": 4}, "mean_coordination": {"mean": 5.479, "standard_error": 0.033, "cells": 6}, "mean_bond_length_angstrom": {"mean": 1.974, "standard_error": 0.005, "cells": 6}, "formation_energy_ev_per_atom": {"mean": -3.293, "standard_error": 0.013, "cells": 6}, "reuss_lower_bound_on_youngs_modulus_gpa": 96.721, "neighbours": {"Hf": {"O": {"number": 6.204, "median_distance_angstrom": 2.1}}, "Nb": {"O": {"number": 5.595, "median_distance_angstrom": 1.952}}, "O": {"Hf": {"number": 1.501, "median_distance_angstrom": 2.1}, "Nb": {"number": 0.58, "median_distance_angstrom": 1.952}, "Si": {"number": 0.516, "median_distance_angstrom": 1.63}}, "Si": {"O": {"number": 4.019, "median_distance_angstrom": 1.63}}}, "spectrum": {"note": "Near and below the gap it includes the defect states that so fast a quench leaves.", "photon_energy_ev": [3.5, 4.0, 4.5, 5.0, 5.5, 6.0, 6.5, 7.0, 7.5], "epsilon_2": [0.0, 0.0, 0.039, 0.292, 1.037, 1.782, 2.399, 2.738, 3.276]}, "notes_on_the_results": {"remarks": ["HSE06's highest filled and lowest empty levels at Γ, which may be a defect's, lie 4.49, 4.46, 4.18, 4.24 eV apart in the cells. It puts the six levels on each side of the gap 1.12 eV further apart, on average, than r²SCAN does.", "Tauc's line is fitted to the cells' mean r²SCAN spectrum of independent electrons, raised by that much, where α is 30,000 to 200,000 cm⁻¹. α first reaches 10,000 cm⁻¹ at 4.65 eV and 100,000 cm⁻¹ at 5.40 eV.", "The cells' own indices are 1.969, 1.984, 1.921, 1.940, and those cells' mean density is 6.216 g/cm³."]}, "run_times": ["melt and quench on the learned potential PET-MAD-S 1.6 (with VASP's single points, to correct its pressure), 6 runs (96 to 103 atoms): 4,176 to 7,255 s each on 4 vCPUs (AMD EPYC, Intel Xeon).", "r²SCAN+rVV10 relaxation in VASP, 6 runs (96 to 103 atoms): 424 to 1,623 s each on 16 vCPUs (AMD EPYC).", "r²SCAN response to a field in VASP, 4 runs (99 to 103 atoms): 2,412 to 3,460 s each on 16 vCPUs (AMD EPYC).", "r²SCAN+rVV10 force constants in VASP, 4 runs (99 to 103 atoms): 585 to 2,006 s each on 16 vCPUs (AMD EPYC).", "r²SCAN+rVV10 elastic constants in VASP, 6 runs (96 to 103 atoms): 807 to 1,933 s each on 16 vCPUs (AMD EPYC, Intel Xeon).", "HSE06 levels in VASP, 4 runs (99 to 103 atoms): 205 to 342 s each on 16 vCPUs (AMD EPYC).", "r²SCAN optical spectrum in VASP, 4 runs (99 to 103 atoms): 750 to 971 s each on 16 vCPUs (AMD EPYC).", "r²SCAN response to a field in VASP (again, by damped steps, as the Born charges had missed their sum rule) (103 atoms): 3,386 s on 16 vCPUs (AMD EPYC)."]}